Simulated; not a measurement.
{"formula": "CaCuScTe2Se", "space_group": "Cmcm", "property": "Seebeck coefficient against doping and temperature", "of": {"carriers": "electrons"}, "method": {"name": "Boltzmann equation at a constant relaxation time, on r²SCAN's bands with spin–orbit coupling", "program": "The DFT code and BoltzTraP2 26.3.1", "known_error": "In our tests on 18 doped crystals with gaps under 1 eV in r²SCAN, it missed 76 measured coefficients by 24 μV/K in the median, and nine in ten by under 100. Our checks add no k-points between the lines that a note describes, so a value can occasionally be off by several times what they show, above all where many bands cross near an edge, as in a supercell."}, "notes": ["The undoped values hang on the gap, and the coefficient above all on the assumption that electrons and holes have the same relaxation time. At 300 K they hold only for a perfect crystal, since a real one's defects can outnumber so few carriers.", "Each mass is that of one parabolic band with as many electrons and the same conductivity or Seebeck coefficient. Those are of the electrons alone, and count the undoped crystal's own among them.", "The values without an axis are for grains of all orientations side by side.", "While one sign of carrier conducts, the coefficient depends on how the relaxation time changes with energy, and not on its length. The second set of values has scattering in proportion to the density of states, which in doped crystals missed measurements by more, nearly always falling short, and sometimes had the wrong sign.", "Doping only moves the Fermi level in the static crystal's bands, which is crude at 10²¹ per cm³. Phonon drag and polarons are left out, and whether the crystal can be so doped or so heated isn't calculated.", "The remaining notes are on the crystal's structure and ground state.", "r²SCAN puts Cu's and Ag's filled d levels too high, so such a compound's gap is typically 0.6 to 1.1 eV too narrow, and can close.", "With spin–orbit coupling a gap in r²SCAN is usually too narrow, so it needn't be nearer the real one than the gap without."], "caution": "Some of these results are doubtful; see the notes after them.", "structure": {"cell": {"a": 4.108, "b": 13.896, "c": 10.37}, "sites": [["Ca", "4c", 0, 0.2659, 0.25], ["Cu", "4c", 0, 0.5212, 0.25], ["Sc", "4a", 0, 0, 0], ["Te", "8f", 0, 0.357, 0.5606], ["Se", "4c", 0, 0.9244, 0.25]], "relaxed_in": "r²SCAN", "starting_structure": "a calculated one from the Open Quantum Materials Database"}, "values": {"net_doping_per_cm3": [1e+18, 1e+19, 1e+20, 1e+21], "seebeck_coefficient_microvolt_per_K": {"300 K": [-445, -252, -96, -37], "600 K": [-285, -347, -174, -67], "900 K": [2, -244, -230, -90]}, "seebeck_coefficient_with_scattering_by_density_of_states_microvolt_per_K": {"300 K": [-393, -202, -55, -10], "600 K": [-139, -277, -106, -21], "900 K": [70, -137, -148, -33]}, "seebeck_coefficient_by_axis_microvolt_per_K": {"a": {"300 K": [-448, -256, -101, -44], "600 K": [-316, -360, -189, -79], "900 K": [-58, -286, -249, -101]}, "b": {"300 K": [-444, -251, -90, -7], "600 K": [-242, -328, -149, -20], "900 K": [103, -162, -187, -38]}, "c": {"300 K": [-438, -245, -88, -19], "600 K": [-247, -330, -156, -39], "900 K": [50, -199, -203, -67]}}, "conductivity_over_relaxation_time_1e18_per_ohm_m_s": {"300 K": [0.044, 0.44, 4.1, 29], "600 K": [0.063, 0.4, 3.8, 28], "900 K": [0.39, 0.51, 3.4, 26]}, "conductivity_over_relaxation_time_by_axis_1e18_per_ohm_m_s": {"a": {"300 K": [0.073, 0.73, 7.0, 66], "600 K": [0.11, 0.71, 6.9, 64], "900 K": [0.67, 0.94, 6.7, 60]}, "b": {"300 K": [0.034, 0.33, 3.1, 10], "600 K": [0.047, 0.29, 2.6, 9.8], "900 K": [0.3, 0.35, 2.1, 9.0]}, "c": {"300 K": [0.025, 0.24, 2.1, 10], "600 K": [0.034, 0.21, 1.8, 9.4], "900 K": [0.2, 0.25, 1.5, 8.6]}}, "undoped_seebeck_coefficient_microvolt_per_K": {"300 K": 165, "600 K": 65, "900 K": 41}, "undoped_seebeck_coefficient_with_scattering_by_density_of_states_microvolt_per_K": {"300 K": 428, "600 K": 171, "900 K": 96}, "undoped_seebeck_coefficient_by_axis_microvolt_per_K": {"a": {"300 K": 159, "600 K": 26, "900 K": -18}, "b": {"300 K": 128, "600 K": 121, "900 K": 138}, "c": {"300 K": 223, "600 K": 104, "900 K": 86}}, "undoped_conductivity_over_relaxation_time_1e18_per_ohm_m_s": {"300 K": 0.0003, "600 K": 0.052, "900 K": 0.39}, "undoped_conductivity_over_relaxation_time_by_axis_1e18_per_ohm_m_s": {"a": {"300 K": 0.0005, "600 K": 0.087, "900 K": 0.66}, "b": {"300 K": 0.00022, "600 K": 0.041, "900 K": 0.31}, "c": {"300 K": 0.00019, "600 K": 0.029, "900 K": 0.2}}, "undoped_carriers_of_each_sign_per_cm3": {"300 K": 2700000000000000.0, "600 K": 5.6e+17, "900 K": 4.8e+18}, "fermi_level_above_the_conduction_band_bottom_eV": {"300 K": [-0.07, 0.0, 0.1, 0.35], "600 K": [-0.18, -0.07, 0.07, 0.34], "900 K": [-0.22, -0.16, 0.03, 0.32]}, "conductivity_mass_in_electron_masses": {"300 K": [0.64, 0.65, 0.69, 0.97], "600 K": [0.7, 0.71, 0.74, 1.0], "900 K": [0.79, 0.79, 0.82, 1.1]}, "seebeck_mass_in_electron_masses": {"300 K": [0.69, 0.69, 0.74, 1.2], "600 K": [0.76, 0.77, 0.82, 1.2], "900 K": [null, 0.87, 0.91, 1.1]}, "highest_power_factor_over_relaxation_time_1e10_W_per_m_K2_s": {"300 K": 4.3, "600 K": 14, "900 K": 24}, "doping_at_that_power_factor_per_cm3": {"300 K": 6e+20, "600 K": 6e+20, "900 K": 5e+20}, "seebeck_coefficient_at_that_power_factor_microvolt_per_K": {"300 K": -46, "600 K": -89, "900 K": -130}, "with_a_coefficient_of_at_least_100_microvolt_per_K": {"highest_power_factor_over_relaxation_time_1e10_W_per_m_K2_s": {"300 K": 3.8, "600 K": 14}, "doping_at_that_power_factor_per_cm3": {"300 K": 6e+19, "600 K": 4e+20}, "seebeck_coefficient_at_that_power_factor_microvolt_per_K": {"300 K": -123, "600 K": -101}}, "gap_of_these_bands_eV": 0.42}, "ground_state": {"method": "r²SCAN", "program": "dft", "energy_above_hull_meV_per_atom": 53, "magnetic_order": "none"}, "notes_on_the_results": {"notes": ["The undoped crystal's own electrons and holes change the coefficient by 10 μV/K or more up to 10¹⁸ per cm³ at 600 K and up to 10¹⁹ at 900 K, and the second set's often at heavier doping and lower temperature too. Those values, of which some even have their sign reversed, hang on the gap, and on giving electrons and holes the same relaxation time. r²SCAN usually makes a gap too narrow. HSE06 gives these bands a gap of 0.84 eV.", "The bands have a gap of 0.42 eV, against a gap of 0.58 eV without spin–orbit coupling.", "Within 0.3 eV of their bottom, the conduction bands have minima at the zone-boundary point k = (0, 1, 0) (one valley). Here k is in the reciprocal axes of the conventional cell. Valleys with a barrier of under 15 meV between them count as one. Where two bands cross, the interpolation can make the crossing look like a valley.", "The sums count the calculated bands' states within 1.2 eV of the band edges, with BoltzTraP2's limit on the Fermi function's argument (fd._FD_XMAX) set to 60. For the second set, our script finds the mean squared velocity at each energy in bins of 0.005 meV, on up to eight randomly shifted k-meshes.", "BoltzTraP2 interpolated the bands from 347 k-points that symmetry leaves distinct, and misses further points near the edges by about 1 meV. The crystal's lattice planes lie up to 10.4 Å apart, so each k-point near a band edge was put on a line of 12 across the zone, at right angles to those planes. As a check, the sums were repeated with lines of half as many, and with a Fourier series that is smoother from one line to the next, each time with other random shifts. That changes the given tables of Seebeck coefficients and conductivities by 3% or less, with a coefficient's size taken as at least 86 μV/K and at most 500. A Seebeck mass is also null where the coefficient is under 10 μV/K in size.", "The highest power factor is sought among the dopings of 10¹⁷ to 10²¹ per cm³ that give the coefficient the carriers' own sign, and leave the Fermi level within 0.5 eV of the gap. At 300 and 600 K its coefficient is under 100 μV/K in size, so the carriers' own conduction of heat would leave a poor thermoelectric."]}, "run_times": {"this_property": ["r²SCAN+SOC single point with band energies, 3 runs (12 atoms, 80 k-points): from 17 s (bands at 34 k-points) to 78 s (bands at 79 k-points) on 16 vCPUs, summing to 2.0 min.", "r²SCAN+SOC single point with band energies (12 atoms, 80 k-points, bands at 198 k-points): 1.7 min on 16 vCPUs (Intel Xeon).", "BoltzTraP2, band interpolation and Boltzmann transport, 3 runs (12 atoms, 11 bands): from 7 s (244 irreducible k-points) to 11 s (347 irreducible k-points) on 4 vCPUs (AMD EPYC), summing to 26 s.", "BoltzTraP2, band interpolation and search for valleys (12 atoms, 11 bands, 155 irreducible k-points): 3 s on 4 vCPUs (AMD EPYC).", "Together these used 61 vCPU-minutes."]}}